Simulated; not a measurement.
{"material": "amorphous La₄₆Hf₃₇Zr₁₇ oxide", "nominal_atomic_percent": {"Hf": 13.36, "La": 16.61, "O": 63.9, "Zr": 6.14}, "how_its_cells_were_made": "The learned potential PET-MAD-S 1.6 cooled 6 melts of about 97 atoms (starting temperature 3900 to 4500 K) at 86 to 99 K/ps, with its pressure corrected to DFT's, to 45% of their starting temperature, and then to 300 K in a few ps. VASP, in r²SCAN+rVV10 without spin, then relaxed each glass's atoms and volume at 0 K. Springs kept the hot anions from pairing. So fast a quench leaves more disorder than a real glass has, and the composition may really crystallise or unmix.", "cell": "Number 6 of 6. One cell's values scatter about the glass's.", "atoms_in_the_cell": {"Hf": 13, "La": 16, "O": 62, "Zr": 6}, "structure": {"method": "A learned potential's quench, last relaxed in r²SCAN+rVV10 by our DFT code.", "cubic_cell_side_angstrom": 11.152, "positions_angstrom": {"Hf": [[3.8, 5.15, 10.84], [9.58, 5.33, 7.85], [8.86, 0.86, 1.63], [10.19, 4.78, 2.19], [2.05, 3.82, 2.82], [1.58, 7.44, 1.86], [7.17, 3.2, 3.34], [6.98, 6.8, 1.6], [1.29, 0.57, 6.7], [1.47, 10.68, 9.79], [4.4, 8.9, 0.63], [6.71, 3.63, 6.58], [6.94, 9.34, 3.31]], "La": [[1.64, 7.32, 9.23], [6.84, 0.18, 5.91], [4.62, 5.65, 3.42], [6.74, 6.98, 9.17], [9.36, 1.8, 8.07], [1.74, 10.96, 2.21], [7.49, 3.57, 10.77], [3.41, 9.09, 4.79], [9.68, 8.87, 7.44], [0.19, 2.74, 10.75], [4.66, 1.81, 1.23], [4.53, 2.03, 8.62], [9.73, 8.44, 0.17], [7.2, 10.77, 9.77], [1.06, 6.3, 5.15], [10.21, 9.6, 4.01]], "O": [[6.39, 4.54, 4.77], [10.77, 3.81, 8.75], [2.19, 5.65, 7.27], [6.86, 4.8, 2.05], [8.26, 6.64, 6.85], [8.54, 8.03, 2.64], [1.64, 0.87, 0.1], [5.08, 3.65, 10.44], [9.1, 1.63, 10.65], [3.17, 3.96, 4.6], [1.3, 8.7, 3.63], [0.73, 3.95, 1.37], [3.98, 10.65, 1.41], [2.68, 1.9, 2.94], [0.1, 9.34, 9.34], [3.63, 4.18, 1.56], [9.51, 4.2, 0.48], [0.94, 9.09, 0.83], [0.47, 1.01, 8.64], [8.32, 8.68, 9.33], [7.86, 2.27, 5.11], [3.99, 6.44, 9.23], [7.1, 2.02, 1.56], [2.66, 0.27, 5.16], [7.0, 2.35, 8.27], [2.23, 6.46, 0.2], [0.12, 10.24, 6.11], [5.2, 6.51, 0.56], [8.04, 9.06, 5.13], [9.24, 2.8, 2.95], [9.02, 5.17, 3.98], [2.98, 9.27, 10.12], [5.26, 2.17, 6.25], [5.43, 10.1, 4.39], [2.49, 2.4, 6.82], [2.85, 8.34, 7.31], [3.66, 6.82, 5.19], [10.65, 0.32, 2.36], [8.06, 11.0, 3.25], [5.45, 4.93, 7.44], [8.45, 10.94, 7.58], [10.92, 1.9, 6.06], [5.54, 9.01, 9.98], [8.76, 3.82, 6.69], [6.23, 8.82, 1.49], [5.34, 2.26, 3.54], [2.36, 3.91, 9.52], [0.29, 4.11, 3.87], [11.06, 4.69, 6.36], [6.44, 7.23, 3.75], [10.83, 6.65, 1.84], [10.71, 6.86, 8.37], [5.45, 10.91, 7.76], [8.54, 10.36, 0.58], [8.07, 5.0, 9.05], [5.43, 8.0, 7.38], [10.21, 7.52, 5.15], [8.1, 6.72, 0.08], [3.55, 8.06, 2.27], [2.71, 11.02, 8.17], [2.13, 5.88, 3.1], [5.32, 0.87, 10.38]], "Zr": [[4.27, 9.44, 8.39], [8.26, 6.88, 4.85], [9.91, 3.3, 5.01], [1.42, 3.87, 7.7], [4.15, 6.43, 7.13], [3.74, 2.09, 4.87]]}}, "density": {"method": "The volume that VASP's r²SCAN+rVV10 gave after the learned potential's quench.", "known_error": "It was 4% from the measured density (root mean square) in 45 oxide glasses and dense films.", "g_per_cm3": 7.28}, "thermal_conductivity": {"method": "Calculated by the harmonic theory of Allen and Feldman, in r²SCAN+rVV10 without spin, by our plane-wave PAW DFT code. That relaxed the cell's atoms again at its volume, to 0.003 eV/Å, and found its force constants by perturbation theory, at 500 eV and Γ. They were interpolated to 4×4×4 wavevectors, with the long-ranged forces of the Born charges. A mode's diffusivity sums its couplings to the others by the heat flux, and we gave that sum's delta function a Gaussian's standard deviation of 0.97 meV, which is four spacings of the lower half of the modes. The modes have Bose–Einstein statistics, and the structure is frozen at every temperature. Anharmonicity, the long free paths of sound waves, any electrons' heat and a film's interfaces are left out.", "known_error": "It usually reads low, and it failed its check on films. For about 55 bulk oxide glasses at room temperature, it gave a median 0.8 of the measured value, and 0.65 to 1.1 for eight in ten. About a quarter of those were measured as diffusivities, which we multiplied by our own heat capacities. For 19 oxide and nitride films the median was 0.8 too, but that range was 0.5 to 1.6, and it predicted the changes between one laboratory's films no better than assuming none. In–Zn and In–Ga–Zn oxides read 0.45 to 0.75, and no oxide of Hf or Zr could be checked. Other temperatures are nearly unchecked, and the cold values can be much lower still, as Si₃N₄'s was at 100 K.", "cautions": ["Some of these results are doubtful; see the notes after them."], "at_300_k_w_per_m_k": 0.805, "along_x_y_and_z_at_300_k_w_per_m_k": [0.842, 0.816, 0.757], "by_temperature_w_per_m_k": {"100 K": 0.428, "150 K": 0.578, "200 K": 0.684, "250 K": 0.756, "300 K": 0.805, "400 K": 0.865, "500 K": 0.897, "600 K": 0.916}, "notes_on_the_results": {"cautions": ["In this cell, the Bragg reflections are near or over our limit for a glass, so there may be some crystalline order."]}}, "dielectric_response": {"method": "Perturbation theory in r²SCAN+rVV10 by our DFT code, on a shifted 2×2×2 mesh, with the ions' part from the harmonic modes at Γ. One soft mode can dominate that part in a cell.", "known_error": "These weren't themselves checked against measurements. In 356 oxide cells both constants were a median 2% above those of a method in VASP, whose static constant erred by about 25% against measured oxides. That one was 1.6 to 1.8 times too high for five of nine films with much La or Zr, and only 0.4 to 0.6 of the four highest measured constants, those of Nb₂O₅, SrTa₂O₆, LaLuO₃ and a bismuth borate.", "electronic_dielectric_constant": 4.36, "static_dielectric_constant": 25.8, "mean_born_charges_e": {"Hf": 4.94, "La": 4.22, "O": -2.6, "Zr": 4.89}}, "run_times": ["r²SCAN+rVV10 relaxation, perturbation theory with a field and Allen–Feldman sums in our DFT code (97 atoms): 694 s on 16 vCPUs (AMD EPYC)."]}